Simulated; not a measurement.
{"formula": "YNb2Fe2", "space_group": "I4/mmm", "property": "relaxed structure and formation energy", "method": {"name": "r²SCAN", "program": "dft", "known_error": "On magnetic metals in our tests, it missed measured formation enthalpies by 0.08 eV per atom and volumes by 2% on average. Its competing phases and elements may have used any of our builds. Put on one zero, their energies agreed within 0.13 meV per atom in nine of ten, but about one magnetic run in fifty ended in another state."}, "notes": ["A learned potential took the relaxation's first steps, and DFT finished it. No distortion of lower symmetry was looked for, except any that an order of spins or orbitals brings, so the crystal may be unstable against one.", "The hull is built from a list of measured and predicted phases of these elements, in the same method. Most of those were relaxed by a learned potential and then loosely by DFT, which in a few left the potential's cell as it was.", "In our tests the cohesive energies of 22 transition metals missed by 0.4 eV per atom on average, and a compound carries its elements' errors in proportion.", "The states at the Fermi level are averaged over about 0.1 eV.", "The formation energy is relative to hcp Y (ferromagnetic in r²SCAN, unlike the real metal; the moments lower that metal by about 40 meV per Y atom), bcc Nb and ferromagnetic bcc Fe.", "Our list of phases has no other structure of this formula, so none was compared.", "r²SCAN puts the magnetic metals Cr, Fe and Co too low in energy beside many of their compounds, so one that has been made can seem unstable, most of all where that element is among its competing phases. In our tests, the formation energies of CoSb, Co₂P, Zr₂Co, HfCo₂, FeGe, FeSi and Cr₃Si lay about 0.1 to 0.2 eV per atom above measured ones, but those of Pt's alloys with Cr or Fe (CrPt₃, FePt, FePt₃ and Fe₃Pt) lay about as far below.", "r²SCAN can give a metal moments that are too large, or that the real one lacks, and can choose the wrong order."], "values": {"formation_energy_eV_per_atom": 0.157, "energy_above_hull_meV_per_atom": 181, "cohesive_energy_eV_per_atom": 5.11, "band_gap_eV": 0.0, "states_at_fermi_level_per_eV_per_atom": 0.55, "unenhanced_sommerfeld_coefficient_mJ_per_K2_per_mol_of_atoms": 1.3, "density_g_per_cm3": 7.09, "volume_Å3_per_atom": 18.09, "magnetic_order": "antiferromagnetic", "kind_of_order_is_decided_in_this_method": true, "net_moment_μB_per_formula_unit": 0.0, "dimensions_of_bonding": 3, "is_polar": false, "nearest_neighbours_Å": {"Fe–Fe": 2.27, "Nb–Fe": 2.53, "Y–Fe": 3.22}, "neighbours": {"Y": "8 Fe at 3.22 Å and 8 Nb at 3.28 Å", "Nb": "4 Fe at 2.53 Å, 4 Nb at 3.01 Å and 4 Y at 3.28 Å [distorted cuboctahedron]", "Fe": "1 Fe at 2.27 Å, 4 Nb at 2.53 Å and 4 Y at 3.22 Å"}, "lowest_mixture_of_other_formulas": [{"formula": "Nb6Fe7", "space_group": "R-3m", "share_of_atoms": 0.743, "formation_energy_eV_per_atom": -0.033, "structure_is_from": "the Materials Project"}, {"formula": "Y", "share_of_atoms": 0.2}, {"formula": "Nb", "share_of_atoms": 0.057}], "energy_above_that_mixture_meV_per_atom": 181}, "structure": {"cell": {"a": 4.256, "c": 9.992}, "sites": [["Y", "2a", 0, 0, 0], ["Nb", "4d", 0, 0.5, 0.25], ["Fe", "4e", 0, 0, 0.3864]], "relaxed_in": "r²SCAN", "before_relaxation": {"source": "a calculated one from the Alexandria database", "space_group": "I4/mmm", "cell": {"a": 4.268, "c": 9.895}, "sites": [["Y", "2a", 0, 0, 0], ["Nb", "4d", 0, 0.5, 0.25], ["Fe", "4e", 0, 0, 0.3851]]}}, "run_times": {"relaxation_and_ground_state": ["The learned potential PET-OMat, first guess at the structure, which DFT may not use (5 atoms): 9 s on 4 vCPUs (AMD EPYC).", "r²SCAN single point, 20 runs: from 6 s (5 atoms, 512 k-points, light settings) to 38 s (5 atoms, 972 k-points, spin-polarised) on 4 vCPUs (AMD EPYC), summing to 6.8 min.", "r²SCAN single point, 4 runs (10 atoms, 256 k-points, spin-polarised, light settings): 6 to 19 s each on 16 vCPUs (AMD EPYC), summing to 44 s.", "r²SCAN relaxation, 4 runs (5 atoms): from 12 s (400 k-points, 5 steps) to 39 s (432 k-points, spin-polarised, 7 steps) on 4 vCPUs (AMD EPYC), summing to 97 s.", "r²SCAN single point (5 atoms, 512 k-points, spin-polarised, light settings): 25 s on 4 vCPUs (AMD EPYC).", "r²SCAN single point with band energies (5 atoms, 972 k-points, bands at 210 k-points, spin-polarised): 20 s on 16 vCPUs (AMD EPYC).", "Together these used 53 vCPU-minutes."]}}